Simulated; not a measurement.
{"formula": "AgAuCr2Se4", "space_group": "P-6m2", "property": "electronic permittivity and Born charges", "method": {"name": "HSE06 perturbation theory, with the ions held, on the structure from r²SCAN, in its magnetic order", "program": "dft", "known_error": "In our tests of HSE06 on 15 magnetic insulators, beside four in which it gave no value or didn't finish, the electronic permittivity was typically 6% from the measured one, and no crystal's mean error was much over 10%, except in two compounds of Eu, whose values were 20 and 51% too high."}, "notes": ["The indices and the reflectance, at normal incidence, hold well below the gap and above the vibrations, and the polarisability is by Clausius and Mossotti's relation. A single permittivity is a mean over directions, and the single index and the reflectance follow from the mean electronic permittivity. The principal indices are listed lowest first, and the birefringence is their spread.", "Tensors have x along a and y in the plane of a and b, and a Born tensor is that of the atom at its site's listed position, with a row for each direction of the field. An element's sites are numbered in the structure's order.", "The structure's stability wasn't tested in HSE06.", "The values leave out spin–orbit coupling.", "The remaining notes are on the crystal's structure and ground state.", "With spin–orbit coupling a gap in r²SCAN is usually too narrow, so it needn't be nearer the real one than the gap without.", "r²SCAN can choose the wrong magnetic order, or give one to a crystal that really has none."], "caution": "Some of these results are doubtful; see the notes after them.", "structure": {"cell": {"a": 3.72, "c": 15.119}, "sites": [["Ag", "1a", 0, 0, 0], ["Au", "1d", "1/3", "2/3", 0.5], ["Cr", "2i", "2/3", "1/3", 0.2526], ["Se", "2g", 0, 0, 0.1638], ["Se", "2h", "1/3", "2/3", 0.3403]], "relaxed_in": "r²SCAN", "starting_structure": "a calculated one from the Open Quantum Materials Database"}, "values": {"electronic_permittivity": 8.49, "refractive_index": 2.91, "principal_refractive_indices": [2.889, 2.889, 2.964], "birefringence": 0.075, "reflectance_below_the_gap": 0.239, "electronic_polarisability_Å3_per_formula_unit": 30.9, "electronic_permittivity_tensor": [[8.35, 0, 0], [0, 8.35, 0], [0, 0, 8.79]], "born_charges_e": [{"site": "Ag", "mean": 0.66, "tensor": [[0.23, 0, 0], [0, 0.23, 0], [0, 0, 1.51]]}, {"site": "Au", "mean": 0.12, "tensor": [[-0.29, 0, 0], [0, -0.29, 0], [0, 0, 0.93]]}, {"site": "Cr", "mean": 1.88, "tensor": [[2.5, 0, 0], [0, 2.5, 0], [0, 0, 0.64]]}, {"site": "Se1", "mean": -1.32, "tensor": [[-1.42, 0, 0], [0, -1.42, 0], [0, 0, -1.1]]}, {"site": "Se2", "mean": -0.95, "tensor": [[-1.04, 0, 0], [0, -1.04, 0], [0, 0, -0.76]]}]}, "ground_state": {"method": "r²SCAN", "program": "dft", "energy_above_hull_meV_per_atom": 10, "magnetic_order": "antiferromagnetic"}, "notes_on_the_results": {"notes": ["Those differ slightly, which adds to the error of any difference between the runs, and can by itself fail a check.", "The field's first k-mesh was too coarse, so HSE06's response is from a finer one.", "Where the gap without exact exchange is narrow or closed, as it is here, HSE06's electronic permittivity can be far off.", "The remaining notes are on the crystal's structure and ground state.", "Without a U, the gap in r²SCAN of a compound with moments on an open d shell can be several times too narrow."]}, "run_times": {"this_property": ["HSE06 single point (8 atoms, 72 k-points, spin-polarised): 49 s on 16 vCPUs (Intel Xeon).", "HSE06 DFPT permittivity and Born charges with their ground state (8 atoms, 72 k-points, spin-polarised): 9.4 min on 32 vCPUs (Intel Xeon).", "PBEsol+U single point, 13 runs (8 atoms, spin-polarised): from 6 s (50 k-points, light settings) to 21 s (72 k-points) on 4 vCPUs, summing to 3.1 min.", "PBEsol+U search for the lowest filling of the orbitals, 2 runs (8 atoms, 16 k-points, spin-polarised, light settings): 5 to 7 s each on 4 vCPUs.", "PBEsol+U single point with band energies (8 atoms, 300 k-points, bands at 96 k-points, spin-polarised): 13 s on 16 vCPUs (Intel Xeon).", "PBEsol+U single point with band energies, 2 runs (8 atoms, 300 k-points, spin-polarised): 26 s (bands at 30 k-points) and 36 s (bands at 64 k-points) on 4 vCPUs (Intel Xeon).", "HSE06 DFPT permittivity and Born charges with their ground state (8 atoms, 300 k-points, further k-points of its own for the field's response, spin-polarised): 27 min on 32 vCPUs (Intel Xeon).", "Together these used 20 vCPU-hours."]}}